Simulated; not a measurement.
{"formula": "CoGa2TeO8", "space_group": "Cmmm", "property": "Bader charges", "method": {"name": "r²SCAN+U (U = 2.3 eV on Co), with Bader's analysis of the density", "program": "our DFT code", "known_error": "In our tests on over 100 crystals, our DFT code's and VASP's mean charges of an element differed by 0.01 e in the median, and by about 0.3 e at most, in perchlorates, where our DFT code's match a calculation with all the electrons."}, "notes": ["Sites are numbered by element in the order of the structure's list, and are given only where an element's atoms differ by 0.05 e or more.", "A Bader charge is not an oxidation state: in a salt it's usually smaller, and in an alloy it also counts how the atoms share the space.", "Our own script averages the atoms' charges, and gives any maximum of the density on a bond between two like atoms of a non-metal or metalloid to those atoms.", "The values leave out spin–orbit coupling.", "The remaining notes are on the crystal's structure and ground state.", "In our tests on oxides, the gap in r²SCAN with a U missed measured ones by 0.5 eV on average, and was about as often too wide as too narrow.", "r²SCAN+U can choose the wrong magnetic order, or give one to a crystal that really has none."], "structure": {"cell": {"a": 6.236, "b": 6.533, "c": 5.905}, "sites": [["Co", "2a", 0, 0, 0], ["Ga", "4l", 0, 0.5, 0.2408], ["Te", "2d", 0, 0, 0.5], ["O", "4g", 0.2942, 0, 0], ["O", "4h", 0.3064, 0, 0.5], ["O", "8n", 0, 0.1882, 0.2475]], "relaxed_in": "r²SCAN+U (U = 2.3 eV on Co)", "starting_structure": "a guess, made by putting other elements into a known structure and scaling its cell"}, "values": {"mean_charges_e": {"Co": 1.72, "Ga": 2.06, "Te": 3.46, "O": -1.16}, "charges_of_unlike_sites_e": {"O1": -1.11, "O2": -1.27, "O3": -1.14}, "mean_basin_volumes_Å3": {"Co": 6.8, "Ga": 6.8, "Te": 8.5, "O": 11.4}}, "ground_state": {"method": "r²SCAN+U", "program": "our DFT code", "energy_above_hull_meV_per_atom": 73, "magnetic_order": "antiferromagnetic"}, "run_times": {"this_property": ["Our DFT code, r²SCAN+U single point with Bader charges (24 atoms, 192 k-points, spin-polarised): 37 s on 16 vCPUs (AMD EPYC)."]}}